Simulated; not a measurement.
{"formula": "FeIn2PuO8", "space_group": "Cmmm", "property": "Bader charges", "method": {"name": "r²SCAN+U (U = 2.5 eV on Fe and 1 eV on Pu), with Bader's analysis of the density", "program": "our DFT code", "known_error": "In our tests on over 100 crystals, our DFT code's and VASP's mean charges of an element differed by 0.01 e in the median, and by about 0.3 e at most, in perchlorates, where our DFT code's match a calculation with all the electrons."}, "notes": ["Sites are numbered by element in the order of the structure's list, and are given only where an element's atoms differ by 0.05 e or more.", "A Bader charge is not an oxidation state: in a salt it's usually smaller, and in an alloy it also counts how the atoms share the space.", "Our own script averages the atoms' charges, and gives any maximum of the density on a bond between two like atoms of a non-metal or metalloid to those atoms.", "The values leave out spin–orbit coupling.", "The remaining notes are on the crystal's structure and ground state.", "In our tests on oxides, the gap in r²SCAN with a U missed measured ones by 0.5 eV on average, and was about as often too wide as too narrow.", "r²SCAN+U can choose the wrong magnetic order, or give one to a crystal that really has none."], "caution": "The crystal's structure or ground state is in some doubt; see the notes after the results.", "values": {"mean_charges_e": {"Fe": 1.96, "In": 2.02, "Pu": 2.79, "O": -1.1}, "charges_of_unlike_sites_e": {"O1": -1.22, "O2": -1.09, "O3": -1.04}, "mean_basin_volumes_Å3": {"Fe": 8.2, "In": 11.6, "Pu": 13.1, "O": 13.4}}, "structure": {"cell": {"a": 6.703, "b": 7.013, "c": 6.457}, "sites": [["Fe", "2a", 0, 0, 0], ["In", "4l", 0, 0.5, 0.2381], ["Pu", "2d", 0, 0, 0.5], ["O", "4g", 0.2865, 0, 0], ["O", "4h", 0.3014, 0, 0.5], ["O", "8n", 0, 0.1826, 0.2615]], "relaxed_in": "r²SCAN+U (U = 2.5 eV on Fe and 1 eV on Pu)", "starting_structure": "a calculated one from the Alexandria database"}, "ground_state": {"method": "r²SCAN+U", "program": "our DFT code", "energy_above_hull_meV_per_atom": 147, "magnetic_order": "antiferromagnetic"}, "notes_on_the_results": {"notes": ["The remaining notes are on the crystal's structure and ground state.", "The ground state's moments on plutonium are the spins alone, without the orbital moments that spin–orbit coupling brings. The real moments on plutonium, and their order, may be quite different, or they may vanish."]}, "run_times": {"this_property": ["Our DFT code, r²SCAN+U single point with Bader charges (24 atoms, 128 k-points, spin-polarised): 23 s on 16 vCPUs (AMD EPYC)."]}}